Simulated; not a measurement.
{"formula": "SrFe2As2", "space_group": "I4/mmm", "property": "a calculation that gave no result", "of": "the optical frequencies, with the atoms that move in each", "method": {"name": "lattice dynamics at Γ, starting from the crystal as relaxed in HSE06", "program": "our DFT code", "in_general": "The harmonic frequencies at the zone centre of the primitive cell are calculated in the ground state's own method and magnetic order, for a metal or an insulator. They leave out the longitudinal shift, anharmonicity and the rest of the zone, so they can't show that a crystal is stable. Against 15 or more crystals' measurements, r²SCAN's and HSE06's highest frequency was typically 2 or 3% off, more if soft. Our DFT code gives the force constants, or VASP the forces on displaced atoms, from which our own scripts take them. The scripts impose the crystal's symmetry and the acoustic sum rule, and find the modes."}, "notes": ["Its times may leave out other runs that it had begun."], "structure": {"cell": {"a": 3.993, "c": 13.01}, "sites": [["Sr", "2a", 0, 0, 0], ["Fe", "4d", 0, 0.5, 0.25], ["As", "4e", 0, 0, 0.3635]], "relaxed_in": "HSE06", "starting_structure": "a measured one from the Crystallography Open Database"}, "notes_on_the_results": {"notes": ["The electrons, or their response, did not reach self-consistency."]}, "run_times": {"this_calculation": ["Our DFT code, HSE06 DFPT Γ-point phonons with their ground state, stopped by an error, 2 runs (10 atoms, 3×3×3 k-mesh, spin-polarised): 2.4 to 2.5 min each on 32 vCPUs (AMD EPYC)."]}}